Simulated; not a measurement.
{"formula": "GeO2", "space_group": "P4_2/mnm", "property": "a dopant's or impurity's charge states, levels and formation energy", "of": {"defect": "Y on Ge's site"}, "series": ["Guests on Ge's site in GeO2 (P4_2/mnm)", "Y on Ge's site in different crystals"], "results": {"r²SCAN": {"method": {"name": "r²SCAN supercell at one k-point, searched from several starting structures in PBEsol, corrected for its size, and set against HSE06's band edges", "program": "VASP 6.6.1 for the supercells and the alignment of the band edges, and our DFT code for the host's permittivities, gap in HSE06 and competing phases, with our own scripts for the search, the relaxations and the size correction", "known_error": "As it's run here, 23 levels of single acceptors were 0.20 eV from measured ones on average, or 48% of their mean depth, and mostly too deep. It gave no value for 1 more, which may be the harder ones. The tests of the method as it's run here weren't blind: the calculation, and our rules for which values count, were refined after results on those cases had been seen, though nothing was fitted to them. With earlier builds and no larger supercell, a blind test missed our pass mark on 15 acceptors, whose depths were 0.20 eV from measured ones on average (75% of the mean depth), and mostly too large. Formation energies were checked only for 8 interstitial 3d metals in Si, and were 0.43 eV (16%) from measured ones on average, and mostly too low.", "formation_energies": "They are VASP's, and aren't shifted to our DFT code's, since no repeat in that code gave one. Only one of the host's elements is set by our DFT code's formation energy of the host. VASP's PAW files here are lighter, and on 247 binary compounds such files' formation energies differed from our DFT code's by 2% on average, but by up to 0.6 eV an ion in oxides."}, "values": {"stable_charges": null, "transition_levels": null, "formation_energy_with_fermi_level_at_valence_band_top_eV": null, "formation_energy_with_fermi_level_in_mid_gap_eV": null}}, "HSE06": {"method": {"name": "HSE06 supercell at one k-point, with the atoms relaxed from where r²SCAN left them after a search in PBEsol, and corrected for its size", "program": "Our DFT code, after the semilocal runs in VASP 6.6.1, with our own scripts for the search, the relaxations and the size correction", "known_error": "As it's run here, 22 levels of single acceptors were 0.12 eV from measured ones on average, or 29% of their mean depth. It gave no value for 2 more, which may be the harder ones. The tests of the method as it's run here weren't blind: the calculation, and our rules for which values count, were refined after results on those cases had been seen, though nothing was fitted to them."}, "values": {"stable_charges": null, "transition_levels": null}}, "DD-RSH-CAM": {"method": {"name": "DD-RSH-CAM supercell at one k-point, with the atoms relaxed from where r²SCAN left them after a search in PBEsol, and corrected for its size", "program": "Our DFT code, after the semilocal runs in VASP 6.6.1, with our own scripts for the search, the relaxations and the size correction", "known_error": "As it's run here, 20 levels of single acceptors were 0.53 eV from measured ones on average, or 122% of their mean depth, and mostly too deep. We count that as a miss. It gave no value for 4 more, which may be the harder ones. The tests of the method as it's run here weren't blind: the calculation, and our rules for which values count, were refined after results on those cases had been seen, though nothing was fitted to them."}, "values": {"stable_charges": null, "transition_levels": null}}}, "agreement": "No functional gave this defect settled charges or levels, so there are none to compare.", "explaining_quantities": {"about": "These are for the first supercell, and the charges that came out stable, except those whose energy is only an estimate. Each functional relaxes from the last one's structure, and stops once it's predicted to gain under 8 meV more (16 in r²SCAN, after its first step), so distances may be a few hundredths of an Å off its own minimum, or still the last one's. One k-point can split bonds that should be equal, by as much as 6% for a soft centre in a narrow gap, and so a splitting of that size doesn't show a real distortion. A guest's move off its site may be false too. Orbitals are Kohn–Sham ones at the supercell's one k-point, which misses the band edges, and count from that functional's own valence-band top with no correction for the cell's charge, so they aren't transition levels. The nearest atoms needn't all be bonded.", "host_band_edges_on_r²SCAN's_structure_with_the_mean_potentials_aligned": {"r²SCAN": {"valence_band_top_eV": 0.0, "conduction_band_bottom_eV": 2.48}, "HSE06": {"valence_band_top_eV": -0.94, "conduction_band_bottom_eV": 2.82}}, "r²SCAN": {"moments_and_shares": "within VASP's atomic spheres", "nearest_atoms_of_the_replaced_atom_Å": {"O": [1.88, 1.88, 1.88, 1.88, 1.9, 1.9]}, "by_charge": {"0": {"is_settled": false, "nearest_atoms_Å": {"O": [2.03, 2.07, 2.1, 2.1, 2.19, 2.32]}, "guest_off_its_site_Å": 0.34, "largest_move_of_a_host_atom_Å": 0.39, "percent_of_the_trapped_carrier_on_the_guest": 1}, "-1": {"is_settled": false, "nearest_atoms_Å": {"O": [2.09, 2.09, 2.1, 2.12, 2.19, 2.19]}, "guest_off_its_site_Å": 0.22, "largest_move_of_a_host_atom_Å": 0.35, "the_cell's_moment_μB": 0, "highest_filled_orbital": {"eV": -0.11, "percent_on_the_guest": 0}, "lowest_empty_orbital": {"eV": 3.64, "percent_on_the_guest": 0}}}}, "HSE06": {"moments_and_shares": "Hirshfeld's and Voronoi's, in our DFT code", "nearest_atoms_of_the_replaced_atom_Å": {"O": [1.88, 1.88, 1.88, 1.88, 1.91, 1.91]}, "by_charge": {"0": {"is_settled": false, "nearest_atoms_Å": {"O": [2.04, 2.07, 2.12, 2.12, 2.19, 2.3]}, "guest_off_its_site_Å": 0.3, "largest_move_of_a_host_atom_Å": 0.38, "the_cell's_moment_μB": 1, "moment_on_the_guest_μB": 0.01, "highest_filled_orbital": {"eV": -0.17, "percent_on_the_guest": 0}, "lowest_empty_orbital": {"eV": 1.23, "percent_on_the_guest": 1}}, "-1": {"is_settled": false, "nearest_atoms_Å": {"O": [2.09, 2.09, 2.11, 2.12, 2.17, 2.17]}, "guest_off_its_site_Å": 0.16, "largest_move_of_a_host_atom_Å": 0.32, "the_cell's_moment_μB": 0, "highest_filled_orbital": {"eV": -0.13, "percent_on_the_guest": 0}, "lowest_empty_orbital": {"eV": 4.99, "percent_on_the_guest": 0}}}}, "DD-RSH-CAM": {"moments_and_shares": "Hirshfeld's and Voronoi's, in our DFT code", "nearest_atoms_of_the_replaced_atom_Å": {"O": [1.87, 1.87, 1.87, 1.87, 1.92, 1.92]}, "by_charge": {"+1": {"is_settled": false, "nearest_atoms_Å": {"O": [2.02, 2.02, 2.08, 2.15, 2.26, 2.29]}, "guest_off_its_site_Å": 0.53, "largest_move_of_a_host_atom_Å": 0.97, "the_cell's_moment_μB": 0, "highest_filled_orbital": {"eV": -0.15, "percent_on_the_guest": 0}, "lowest_empty_orbital": {"eV": 6.16, "percent_on_the_guest": 0}}, "0": {"is_settled": false, "nearest_atoms_Å": {"O": [2.04, 2.08, 2.12, 2.12, 2.18, 2.3]}, "guest_off_its_site_Å": 0.28, "largest_move_of_a_host_atom_Å": 0.36, "the_cell's_moment_μB": 1, "moment_on_the_guest_μB": 0.01, "highest_filled_orbital": {"eV": -0.17, "percent_on_the_guest": 0}, "lowest_empty_orbital": {"eV": 3.57, "percent_on_the_guest": 1}}, "-1": {"is_settled": false, "nearest_atoms_Å": {"O": [2.11, 2.11, 2.12, 2.12, 2.15, 2.15]}, "guest_off_its_site_Å": 0.09, "largest_move_of_a_host_atom_Å": 0.3, "the_cell's_moment_μB": 0, "highest_filled_orbital": {"eV": -0.12, "percent_on_the_guest": 0}, "lowest_empty_orbital": {"eV": 6.52, "percent_on_the_guest": 0}}}}}, "structure": {"host": {"relaxed_in": "r²SCAN", "relaxed_by": "our DFT code", "cell": {"a": 4.412, "c": 2.87}, "sites": [["Ge", "2a", 0, 0, 0], ["O", "4f", 0.3061, 0.3061, 0]], "starting_structure": "a measured one from the Crystallography Open Database"}, "defect_in_r²SCAN": {"supercell_vectors_Å": [[0.0, 8.823, -5.74], [8.823, 0.0, -5.74], [-8.823, 0.0, -5.74]], "the_16_nearest_atoms_from_the_guest_by_charge_Å": {"0, not settled": [["O", -0.74, 0.73, -1.75], ["O", -0.72, 0.71, 1.8], ["O", 1.74, 1.18, 0.06], ["O", -1.18, -1.74, 0.06], ["O", 1.12, -1.12, -1.52], ["O", 1.15, -1.15, 1.66], ["O", -1.04, 2.72, 0.04], ["Ge", 0.26, -0.27, -2.89], ["O", -2.73, 1.04, 0.04], ["Ge", 0.2, -0.2, 3.04], ["Ge", -2.01, 2.01, -1.45], ["Ge", -2.0, 2.0, 1.53], ["O", 1.62, 1.11, -2.84], ["O", -1.11, -1.63, -2.84], ["Ge", 2.5, 1.98, -1.4], ["Ge", -1.98, -2.5, -1.4]], "-1, not settled": [["O", -0.77, 0.83, -1.76], ["O", -0.78, 0.83, 1.76], ["O", -1.3, -1.65, 0.0], ["O", 1.66, 1.31, 0.0], ["O", 1.07, -1.05, 1.6], ["O", 1.07, -1.05, -1.6], ["Ge", 0.18, -0.16, -2.93], ["Ge", 0.18, -0.16, 2.93], ["O", -2.81, 1.15, 0.0], ["O", -1.15, 2.86, 0.0], ["Ge", -2.07, 2.09, -1.48], ["Ge", -2.07, 2.09, 1.48], ["O", -1.19, -1.52, -2.88], ["O", -1.19, -1.52, 2.88], ["O", 1.55, 1.2, 2.89], ["Ge", -2.08, -2.41, 1.45]]}}}, "notes": {"on all the methods": ["Charges from +1 to −1 were calculated, in a supercell of 96 atoms whose images lie 10.5 Å apart. There, at one mean-value k-point, away from Γ, VASP relaxed 13 defect structures with PBEsol, and then, with r²SCAN, the best at each charge that the defect held. A relaxation stops, often at its first step in the second functional, once it is predicted to gain under 4 meV more in the first or 8 meV in the second (16 after its first step), and that gain is counted. One that runs out of steps may have up to 50 meV left. The size correction (after Kumagai and Oba) uses a static permittivity of 10.5 to 14.3 by axis.", "At a charge of +1 at least one starting structure didn't settle, or moved atoms too far out for this cell, and is left out.", "Only the nearest neighbours are listed, so longer bonds may be left out.", "Every value leaves out spin–orbit coupling, which in r²SCAN hardly changes the host's gap.", "The host was relaxed with its symmetry kept. On a coarser k-mesh that both codes took, VASP's gap with the supercell's PAW files differs from our DFT code's in HSE06 by −0.042 eV (−1.1%), and in DD-RSH-CAM by −0.134 eV (−2.6%). The conduction-band bottom is set by our DFT code's gap, so depths below it from VASP's cells would change by as much against VASP's own.", "DD-RSH-CAM's share of exact exchange comes from the electronic permittivity in r²SCAN, and wasn't made self-consistent. Fitted to the screening in the random-phase approximation on r²SCAN's bands, its inverse range is 1.53 Å⁻¹.", "The search can miss a lower structure. In the quickest 59 settled defects of a random sample, twelve further random starting structures at each charge that they held lowered the least energy at some Fermi level by over 0.1 eV in 8, in r²SCAN's first supercell, and by up to 1.3 eV (26% of that gap). This record's search had no such random structures.", "To scale any error here, 0.1 eV is 2.7% of this crystal's gap in HSE06. The tests and other runs of ours that the methods' notes cite mostly used earlier builds of the programs."], "on r²SCAN": ["The band edges are HSE06's, by our DFT code, 3.8 eV apart, with the top placed by VASP. Aligned by the mean electrostatic potential, HSE06's valence-band top lies 0.94 eV below r²SCAN's, and its conduction-band bottom 0.34 eV above r²SCAN's, whose gap is 2.48 eV with the supercell's settings. Unless it is said below, a deep level stays put while those edges move, so its depth changes by that edge's shift.", "The defect's levels aren't settled, since at a charge of +1 a run didn't finish or didn't settle.", "The study goes on without counting those runs of the defect, so none of the numbers below is settled. As the Fermi level rises through the gap, the defect's charge goes from 0 to −1. (0/−1) lies 0.75 eV above the valence-band top and 3.01 eV below the conduction-band bottom: its hole traps itself on a single O (one with 2 Ge and 1 Y neighbours). That comes from the closed shell's own orbital, counted from the band edge, which avoids the self-interaction that spreads such a carrier. This level moves with that edge, so HSE06's shift is no part of its depth.", "At a charge of −1, it has 6 O at 2.09 to 2.19 Å, where Ge had 6 O at 1.88 to 1.91 Å. At a charge of 0 the defect has the trapped hole. 74% of its orbital is on one O. The O's 2 bonds to Ge, of 1.83 Å, lengthen by 0.10 Å, and its bond to Y, of 2.19 Å, lengthens by 0.13 Å.", "Formation energy, not settled: 3.94 eV with the Fermi level in mid-gap (5.07 eV at the valence-band top and 2.06 eV at the conduction-band bottom), under the conditions of growth that favour the defect most, with chemical potentials, counted from the elements at 0 K, of −8.60 eV for Y and −3.25 eV for Ge, in equilibrium with O₂ gas at 1000 K and 1 bar and solid Y₂Ge₂O₇ from the Materials Project.", "At a charge of 0 the defect can capture an electron from the conduction-band bottom, which frees 3.01 eV. Its luminescence isn't settled, since its levels aren't, so these numbers are only for information. The atoms then move, by 2.0 amu^½ Å in mass-weighted distance, and give 1.12 eV to phonons, so the emission peaks at 1.89 eV. Of that relaxation, 0.34 eV is the correction for the cell's size, mostly for the ions' polarisation beyond it. The motion and its forces are only those within the cell. By the forces that set off that motion, the phonons' mean energy is 63 meV, and so the Huang–Rhys factor is 18. That makes the band 0.63 eV wide at half its height in the cold, and 0.68 eV at 300 K. The two states' parabolas cross 0.79 eV up, which is the classical barrier to capture without light. Any error in HSE06's gap passes into these energies.", "The chemical potentials rest on energies at 0 K in r²SCAN, by our DFT code, of the elements, the host and any competing phases, each relaxed within its symmetry and searched for lower magnetic states in small cells. Those phases were picked from lists of known and predicted crystals by earlier calculations and learned potentials' estimates, so one may have been missed. Unmeasured cells that seem to be only the host with a little of the guest weren't counted."], "on HSE06": ["The defect's levels aren't settled, since at a charge of +1 a run didn't finish or didn't settle. The study goes on without counting those runs of the defect, so none of the numbers below is settled.", "Our DFT code then relaxed the perfect cell and three of the defect's structures in HSE06, on the same lattice. The perfect cell's atoms moved by up to 0.01 Å, which gained 0.04 eV, and the defect's structures were given the same moves beforehand. The valence-band top and the gap of 3.78 eV are HSE06's by our DFT code for the crystal's own cell, whose atoms were relaxed likewise, but on a k-mesh and with its symmetry kept. That widened the gap by 0.02 eV.", "At each structure's end our DFT code searched for a lower electronic state, with the net spin free. The atoms were held in that search, so it can miss a state that is lower only once they have moved. For the states that count it found none more than 0.03 eV lower.", "As the Fermi level rises through the gap, the defect's charge goes from 0 to −1. (0/−1) lies 0.29 eV above the valence-band top and 3.49 eV below the conduction-band bottom.", "Counting from the valence-band top, the study from r²SCAN's energies, in HSE06's gap of 3.76 eV on r²SCAN's structure, has (0/−1) at 0.75 eV. That study's energy at a charge of 0 isn't plain r²SCAN's, whose self-interaction tends to spread a carrier. The trapped hole's energy is taken from its orbital, as calculated in the same structure without that carrier.", "At a charge of −1, it has 6 O at 2.09 to 2.17 Å, where Ge had 6 O at 1.87 to 1.92 Å. At a charge of 0, with one unpaired electron and 75% of the atoms' spin on one O, it has 6 O at 2.04 to 2.30 Å, where Ge had 6 O at 1.87 to 1.92 Å, and lies 0.3 Å off the site.", "The defect's own relaxation in HSE06 gained 0.11 eV at +1, 0.05 eV at 0 and 0.04 eV at −1. With self-interaction taken out, the study in r²SCAN traps a hole 0.75 eV from the valence-band top, at a charge of 0. Methods can differ by half an eV or more on such a carrier, even on one structure.", "At a charge of 0 the defect can capture an electron from the conduction-band bottom, which frees 3.49 eV. Its luminescence isn't settled, since its levels aren't, so these numbers are only for information. The atoms then move, by 2.4 amu^½ Å in mass-weighted distance, and give 1.33 eV to phonons, so the emission peaks at 2.15 eV. Of that relaxation, 0.35 eV is the correction for the cell's size, mostly for the ions' polarisation beyond it. The motion and its forces are only those within the cell. By the forces that set off that motion, the phonons' mean energy is 60 meV, and so the Huang–Rhys factor is 22. That makes the band 0.66 eV wide at half its height in the cold, and 0.73 eV at 300 K. The two states' parabolas cross 0.87 eV up, which is the classical barrier to capture without light. Any error in HSE06's gap passes into these energies."], "on DD-RSH-CAM": ["The defect's levels aren't settled, since at a charge of +1 a run didn't finish or didn't settle. The study goes on without counting those runs of the defect, so none of the numbers below is settled.", "Our DFT code then relaxed the perfect cell and three of the defect's structures in DD-RSH-CAM, on the same lattice. The perfect cell's atoms moved by up to 0.01 Å, which gained 0.12 eV, and the defect's structures were given the same moves beforehand. The valence-band top and the gap of 5.19 eV are DD-RSH-CAM's by our DFT code for the crystal's own cell, whose atoms were relaxed likewise, but on a k-mesh and with its symmetry kept. That widened the gap by 0.04 eV. DD-RSH-CAM's share of exact exchange falls from 100% at short range to 25% at long range, which is the inverse of the crystal's electronic permittivity, and is half way between at 0.3 Å.", "At each structure's end our DFT code searched for a lower electronic state, with the net spin free. The atoms were held in that search, so it can miss a state that is lower only once they have moved. For the states that count it found none more than 0.03 eV lower.", "As the Fermi level rises through the gap, the defect's charge goes from +1 to 0, then −1. (+1/0) lies 0.20 eV above the valence-band top and 4.99 eV below the conduction-band bottom. (0/−1) lies 1.45 eV above the valence-band top and 3.74 eV below the conduction-band bottom.", "Counting from the valence-band top, the study from r²SCAN's energies, in HSE06's gap of 3.8 eV, has (0/−1) at 0.75 eV. That puts (0/−1) 3.01 eV below HSE06's conduction-band bottom. That study's energy at a charge of 0 isn't plain r²SCAN's, whose self-interaction tends to spread a carrier. The trapped hole's energy is taken from its orbital, as calculated in the same structure without that carrier.", "At a charge of −1, it has 6 O at 2.11 to 2.15 Å, where Ge had 6 O at 1.87 to 1.92 Å. At a charge of 0, with one unpaired electron and 85% of the atoms' spin on one O, it has 6 O at 2.04 to 2.30 Å, where Ge had 6 O at 1.87 to 1.92 Å, and lies 0.3 Å off the site. At a charge of +1, it has 6 O at 2.02 to 2.29 Å, where Ge had 6 O at 1.87 to 1.92 Å, and lies 0.5 Å off the site, and one O atom has moved 1.0 Å off its site, and two O have formed a bond of 1.44 Å.", "The defect's own relaxation in DD-RSH-CAM gained 0.24 eV at +1, 0.12 eV at 0 and 0.10 eV at −1. With self-interaction taken out, the study in r²SCAN traps a hole 0.75 eV from the valence-band top, at a charge of 0. Methods can differ by half an eV or more on such a carrier, even on one structure.", "At a charge of 0 the defect can capture an electron from the conduction-band bottom, which frees 3.74 eV. Its luminescence isn't settled, since its levels aren't, so these numbers are only for information. The atoms then move, by 2.8 amu^½ Å in mass-weighted distance, and give 1.56 eV to phonons, so the emission peaks at 2.18 eV. Of that relaxation, 0.36 eV is the correction for the cell's size, mostly for the ions' polarisation beyond it. The motion and its forces are only those within the cell. By the forces that set off that motion, the phonons' mean energy is 60 meV, and so the Huang–Rhys factor is 26. That makes the band 0.72 eV wide at half its height in the cold, and 0.79 eV at 300 K. The two states' parabolas cross 0.76 eV up, which is the classical barrier to capture without light. Any error in DD-RSH-CAM's gap passes into these energies.", "This Y has no valence electron left to give once the defect's charge is −1, so at +1 the further holes are on the host's atoms."]}, "run_times": ["HSE06 single point, with a search for lower states, in our DFT code, 2 runs (96 atoms): 234 to 416 s each on 8 vCPUs (AMD EPYC).", "HSE06 relaxation, with a search for lower states, in our DFT code, 4 runs (96 atoms): 281 to 1,138 s each on 8 vCPUs (AMD EPYC, Intel Xeon).", "HSE06 band edges of the host in our DFT code (6 atoms): 5 s on 16 vCPUs (AMD EPYC).", "HSE06 relaxation of the host's own cell in our DFT code (6 atoms): 18 s on 8 vCPUs (AMD EPYC).", "HSE06 band edges of the host in our DFT code (6 atoms): 11 s on 8 vCPUs (AMD EPYC).", "DD-RSH-CAM single point, with a search for lower states, in our DFT code, 2 runs (96 atoms): 336 to 775 s each on 8 vCPUs (Intel Xeon).", "DD-RSH-CAM relaxation, with a search for lower states, in our DFT code, 4 runs (96 atoms): 439 to 2,682 s each on 8 vCPUs (AMD EPYC, Intel Xeon).", "DD-RSH-CAM band edges of the host in our DFT code (6 atoms): 8 s on 16 vCPUs (AMD EPYC).", "DD-RSH-CAM relaxation of the host's own cell in our DFT code (6 atoms): 23 s on 8 vCPUs (AMD EPYC).", "DD-RSH-CAM band edges of the host in our DFT code (6 atoms): 26 s on 8 vCPUs (AMD EPYC)."]}